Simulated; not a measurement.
{"formula": "Li6FeN4", "space_group": "P4_2/nmc", "property": "magnetocrystalline anisotropy and orbital moments", "method": {"name": "r²SCAN with spin–orbit coupling, in the projected form, by second variation", "program": "dft", "known_error": "Our tests hardly cover such a crystal, and so don't give its error. r²SCAN has no unique form for spins that can tilt. On 60 random magnets with small cells, in the DFT code but with older PAW data and coarser k-meshes, the spin–orbit part in its multicollinear form, which we trust less, differed from the projected form's by a median of 21%, and had the other sign for 6. In the projected form, second variation came within 10% of self-consistent runs for 56 of the 58 of those that had both."}, "notes": ["The anisotropy is for 0 K, and includes the dipolar energy. We haven't tested the orbital moments against measurements.", "The remaining notes are on the crystal's structure and ground state.", "r²SCAN can choose the wrong magnetic order, or give one to a crystal that really has none."], "caution": "Some of these results are doubtful; see the notes after them.", "structure": {"origin_choice": 2, "cell": {"a": 6.4, "c": 4.836}, "sites": [["Li", "4d", 0.25, 0.25, 0.1426], ["Li", "8f", 0.5351, 0.4649, 0.25], ["Fe", "2a", 0.75, 0.25, 0.75], ["N", "8g", 0.25, 0.5155, 0.4353]], "relaxed_in": "r²SCAN", "starting_structure": "a calculated one from the Materials Project"}, "values": {"anisotropy_constant_MJ_per_m3": 0.028, "anisotropy_energy_meV_per_magnetic_atom": 0.017, "easy_axis": "c", "direction_is_clear_of_the_known_error": false, "orbital_moments_μB": {"spins along c": {"Fe": -0.006, "N": 0.003}, "spins along a": {"Fe": -0.006, "N": 0.002}}}, "ground_state": {"method": "r²SCAN", "program": "dft", "energy_above_hull_meV_per_atom": 0, "magnetic_order": "antiferromagnetic"}, "notes_on_the_results": {"notes": ["In the calculated order, spins are parallel out to 4.84 Å, and opposed in all of the Fe–Fe pairs at 5.13 Å and in none at 6.40 Å. The real crystal's pattern can be another.", "These values may be far off, even in sign, since it is an insulator whose Fe has 2 of one spin's d orbitals, and none of the other's, over 80% full.", "Spin–orbit coupling is added to the collinear state by second variation. In r²SCAN the spin moments within atomic spheres are Fe ±1.38, N ±0.06 μB. Without spin–orbit coupling, and on a rough k-mesh, the gap is about 1.1 eV.", "The easy axis comes out as c. Spins at right angles to it, along a, cost 0.0173 meV per magnetic atom more, so K = 0.0280 MJ/m³, to within about 0.0012 from the k-points and their smearing. K is less than semilocal functionals usually miss by in an insulator, so which direction is easier isn't settled.", "In meV per magnetic atom, the energy along a less that along c is made of +0.0142 from spin–orbit coupling in second variation and +0.0031 from the dipolar fields between the atoms (without a sample's shape). Half the change in each element's spin–orbit energy is Li +0.0000, Fe +0.0135, N +0.0007. That splits what two elements cause together equally between them, and would add up to the first part if second order were exact.", "Orbital moments are means over a site's atoms, projected on orthogonalised (Löwdin) atomic orbitals, in second variation, and positive where parallel to the atom's spin.", "The dipolar part is summed over the spin density of the run without spin–orbit coupling. It leaves out each atom's field on itself, taking an atom to be all the points that lie nearest to it. With touching spheres as the atoms, it would be +0.0060 meV per magnetic atom, in place of +0.0031.", "In its projected form, r²SCAN sees the spin density only along the direction that is being tested, so a tilt of the spins away from that direction has no exchange field.", "The finest k-mesh has 864 points, with a smearing of 0.05 eV. The directions are compared by their free energies at that smearing. The PAW data and the cutoff, of 561 eV, are the defaults of the DFT code.", "The remaining notes are on the crystal's structure and ground state.", "Without a U, the gap in r²SCAN of a compound with moments on an open d shell can be several times too narrow."]}, "run_times": {"this_property": ["r²SCAN single point (22 atoms, 108 k-points, spin-polarised): 18 s on 4 vCPUs (Intel Xeon).", "NumPy and SciPy, dipolar sum over the spin density: 17 s on 4 vCPUs (Intel Xeon).", "r²SCAN single point with force-theorem magnetic anisotropy, continued from the converged state (22 atoms, 108 k-points, 864-point k-mesh for the non-self-consistent bands, spin-polarised): 3.1 min on 4 vCPUs (Intel Xeon).", "Together these used 15 vCPU-minutes."]}}